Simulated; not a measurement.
{"formula": "AgF2", "space_group": "I4/mcm", "property": "Bader charges", "method": {"name": "r²SCAN, with Bader's analysis of the density", "program": "our DFT code", "known_error": "In our tests on over 100 crystals, our DFT code's and VASP's mean charges of an element differed by 0.01 e in the median, and by about 0.3 e at most, in perchlorates, where our DFT code's match a calculation with all the electrons."}, "notes": ["Sites are numbered by element in the order of the structure's list, and are given only where an element's atoms differ by 0.05 e or more.", "A Bader charge is not an oxidation state: in a salt it's usually smaller, and in an alloy it also counts how the atoms share the space.", "Our own script averages the atoms' charges, and gives any maximum of the density on a bond between two like atoms of a non-metal or metalloid to those atoms."], "caution": "The crystal's structure or ground state is in some doubt; see the notes after the results.", "values": {"mean_charges_e": {"Ag": 1.23, "F": -0.62}, "charges_of_unlike_sites_e": {"Ag1": 1.03, "Ag2": 1.43}, "mean_basin_volumes_Å3": {"Ag": 15.4, "F": 12.9}}, "structure": {"cell": {"a": 5.533, "c": 10.828}, "sites": [["Ag", "4a", 0, 0, 0.25], ["Ag", "4d", 0, 0.5, 0], ["F", "16l", 0.1808, 0.6808, 0.1269]], "relaxed_in": "r²SCAN", "starting_structure": "a calculated one from the Alexandria database"}, "ground_state": {"method": "r²SCAN", "program": "our DFT code", "energy_above_hull_meV_per_atom": 23, "magnetic_order": "none"}, "notes_on_the_results": {"notes": ["The remaining notes are on the crystal's structure and ground state.", "The crystal lies 23 meV per atom above another structure of this formula, a measured one (COD 1509321) in space group Pbca.", "In r²SCAN, a gap as narrow as this crystal's is often half the real one, or less."]}, "run_times": {"this_property": ["Our DFT code, r²SCAN single point with Bader charges (12 atoms, 245 k-points): 9 s on 4 vCPUs (Intel Xeon)."]}}